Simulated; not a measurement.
{"property": "core-level binding energies and their shifts (XPS)", "surface": "Si(111), with one H on each top Si atom", "species": "C2H4 (ethylene), after a reaction on the surface. It has become C2H5 (with H from the slab, bonded to the surface's Si). Within the slab 1 Si–H bond opened.", "structure_from": "r²SCAN+rVV10 in our DFT code relaxed it, after a search with a learned potential. That search was for the whole adsorbate and met this product on the way, so other products may lie lower, and the barrier to it wasn't calculated. In that functional it lies at -1.61 eV from the clean slab and the free adsorbate.", "series": ["Core levels of the products of the adsorption of the C2 hydrocarbons on Si(111), with one H on each top Si atom, changing the order of the C–C bond", "Core levels of the products of the adsorption of C2H4 on H-ended Si, changing the face", "Core levels of the products of the adsorption of C2H4 on Si(111), changing how the surface is ended"], "slab": "The slab was cut from the bulk crystal, with 3 bilayers and an H-capped back. The lowest bilayer and its H are held. Here its cell has 54 Si, 22 H and 2 C in all, on 1.15 nm², which makes 0.87 of the added species per nm².", "definition": "A binding energy is the energy that takes one electron out of that atom's core shell, with the other electrons relaxed and the nuclei held, as in the main line of an X-ray photoelectron spectrum (XPS). It counts from the clean face's vacuum level, with the substrate's own lines held where they are on the clean face, as spectra are aligned in practice. A measured spectrum counts from the sample's Fermi level, and so lies several eV lower, so it's the distances between the lines here, the substrate's included, that compare with one. A shift is this line less the other, so that a positive one is a higher binding energy. Its initial-state part is the change in the depth of the shell's Kohn–Sham level without a hole, and its final-state part is the rest, which is negative where the hole is better screened. Satellites, multiplets and vibrations are left out.", "method": "Plane-wave PAW DFT in VASP 6.6.1, in r²SCAN, HSE06 and PBEsol, all on that one structure, with a cutoff of 450 eV, real-space projectors, Gaussian smearing of 0.05 eV, a shifted 2×2 mesh, and the Coulomb kernel cut off across the vacuum. The PAW files are Si_GW, H and C. Each energy is the difference of two self-consistent total energies, with and without the hole (ΔSCF). The hole is spherical and has no spin, and the rest of the core is frozen. The runs have no spin. The electron leaves the slab. Our own classical correction turns the thin slab, with a hole in every cell, into a thick solid with one hole. It treats the hole as a charge in a layered dielectric (after Komsa and Pasquarello, Phys. Rev. Lett. 110, 095505, 2013), whose permittivity is the slab's own answer to a field in r²SCAN. With a hole the bands' fillings are held, with few or no empty bands, so VASP's warnings of too few bands and of their order are expected. The energy is minimised until a step gains under 3 meV, or for at most 16 steps (twice, if those still gain over 30), in PBEsol from the ground state's orbitals, and then in each other functional from the last one's. That aims at the state which grows out of the ground state, though where the hole pulls an empty level down, electrons can drift into it. HSE06 took one point of that mesh, plus r²SCAN's change from there to the whole mesh. Charges are Bader's, from critic2, and count the hole's own. They're only a rough guide to a shift, since a hole makes its atom's basin swell, and the border between two atoms of one element moves easily. So a species' gain of Bader electrons overstates what the hole draws from the slab, most of all where its atom is bonded to the surface. A bond here is a distance within about 0.4 Å of the sum of two covalent radii.", "scale": "The calculation gives only differences, so each functional is made to match one measured line of each element, which no shift depends on: C 1s at 290.84 eV in CH4 gas (as given by Wang and Chong, 2025); Si 2p3/2 at 107.1 eV in SiH4 gas (our estimate from the 107.3 eV that Ozaki et al., 2016 give for Si 2p, which we take for the doublet's centre).", "known_errors": "Our lab check was on bare and ended faces of Si, Ge, diamond and SiC, small organic molecules on Si and Ge, and bare III–V faces. r²SCAN missed 31 measured shifts between two lines of one element in one sample by 0.12 eV on average, or 25% of their mean size (HSE06 by 0.12 eV and PBEsol by 0.14 eV), and by 0.6 at most, and had the right sign in 24 of the 25 of 0.2 eV or more. It missed 6 distances between lines of unlike elements by 0.17 eV on average, or 0.06% (HSE06 by 0.16 eV and PBEsol by 0.24 eV), and by 0.3 at most. In a change of those from one species or surface to another it missed by 0.23 eV, or 25% of the changes' mean size. That met our own marks. On the molecules by which we chose the PAW files, r²SCAN's shifts differed on average from those of all-electron PySCF, whose whole core relaxes, by 0.05 eV for C (1%; 10 molecules; 0.03 eV in the final-state part alone) and 0.18 eV for Si (7%; 6 molecules; 0.11 eV in the final-state part alone). In tests on a few insulators and semiconductors, a line moved by 0.03 eV on average and 0.16 at most with the holes twice as far apart, at the same coverage (21 holes, in PBEsol); by 0.03 eV on average and 0.10 at most with a thicker slab (9 holes, in PBEsol); by 0.01 eV on average and 0.08 at most with a finer k-mesh (15 holes, in PBEsol); by 0.03 eV on average and 0.13 at most with a cutoff of 600 eV and exact projectors (9 holes, in r²SCAN). No shift of a surface species from a free molecule was checked against measurements, and such a one also has the error of the face's vacuum level. The lines are for this coverage, and include the field of the species in the other cells. In three PBEsol tests outside metals, a quarter of the coverage moved a line by 0.14 to 0.37 eV, or 14 to 27% of the species' change to the vacuum level. A line also depends on its structure: bonds 0.02 Å shorter moved one molecule's Hf 4f by 0.22 eV.", "substrate": {"about": "Its own lines are of a hole on one atom near the clean slab's middle, which is only 4 Å under its outermost atoms, moved by their initial-state shifts to the mean of that element's atoms there.", "binding_energy_eV": {"Si 2p3/2": {"r²SCAN": 103.99, "HSE06": 104.06, "PBEsol": 104.13}}, "electronic_permittivity_in_the_slab's_middle_in_r²SCAN": 10.6, "change_of_the_vacuum_level_from_the_clean_face's_in_r²SCAN_eV": -0.2}, "lines": [{"line": "C 1s", "atom": "C1", "which_is": "C in C2H5, bonded to 2 H and C, and to Si of the surface", "atoms_like_it_with_itself": 1, "bond_lengths_ang": {"H": [1.1, 1.1], "C": [1.53], "surface Si": [1.9]}, "height_over_the_clean_face's_outermost_heavy_atom_ang": 2.0, "binding_energy_eV": {"r²SCAN": 288.78, "HSE06": 288.8, "PBEsol": 288.84}, "shifts": [{"from": "free C2H4's C bonded to 2 H and C", "eV": {"r²SCAN": -2.05, "HSE06": -2.05, "PBEsol": -2.09}, "initial-state_part_in_r²SCAN_eV": 0.29, "final-state_part_in_r²SCAN_eV": -2.34}], "in_r²SCAN": {"bader_charge_without_and_with_the_hole_e": [-0.66, -1.37], "species'_gain_of_bader_electrons_with_the_hole": 0.3, "correction_for_the_hole's_images_already_included_eV": 2.68}}, {"line": "C 1s", "atom": "C2", "which_is": "C in C2H5, bonded to 3 H and C", "atoms_like_it_with_itself": 1, "bond_lengths_ang": {"H": [1.09, 1.09, 1.09], "C": [1.53]}, "height_over_the_clean_face's_outermost_heavy_atom_ang": 2.8, "binding_energy_eV": {"r²SCAN": 289.4, "HSE06": 289.39, "PBEsol": 289.38}, "shifts": [{"from": "free C2H4's C bonded to 2 H and C", "eV": {"r²SCAN": -1.44, "HSE06": -1.46, "PBEsol": -1.55}, "initial-state_part_in_r²SCAN_eV": 0.14, "final-state_part_in_r²SCAN_eV": -1.58}], "in_r²SCAN": {"bader_charge_without_and_with_the_hole_e": [0.0, -1.12], "species'_gain_of_bader_electrons_with_the_hole": 0.19, "correction_for_the_hole's_images_already_included_eV": 2.9}}, {"line": "Si 2p3/2", "atom": "Si3", "which_is": "surface Si bonded to 3 Si, and to C of the species", "atoms_like_it_with_itself": 1, "bond_lengths_ang": {"Si": [2.35, 2.35, 2.36], "species C": [1.9]}, "height_over_the_clean_face's_outermost_heavy_atom_ang": 0.1, "binding_energy_eV": {"r²SCAN": 104.1, "HSE06": 104.17, "PBEsol": 104.22}, "shifts": [{"from": "the substrate's own line", "eV": {"r²SCAN": 0.11, "HSE06": 0.11, "PBEsol": 0.09}, "initial-state_part_in_r²SCAN_eV": -0.12, "final-state_part_in_r²SCAN_eV": 0.23}], "in_r²SCAN": {"bader_charge_without_and_with_the_hole_e": [0.84, -0.8], "correction_for_the_hole's_images_already_included_eV": 2.38}}], "agreement_of_the_functionals": {"shifts_whose_sign_they_agree_on": 2, "shifts_whose_sign_they_disagree_on": 0, "other_shifts_within_0.1_eV_of_zero_in_one_or_more": 1, "their_mean_span": "0.06 eV, or 5% of the shifts' mean size"}, "clean_face's_top_atoms'_binding_energies_in_r²SCAN_eV": ["Si bonded to H and 3 Si, 0.0 Å deep: 104.18", "Si bonded to 4 Si, 0.8 Å deep: 104.00"], "structure": {"about": "In Å, with z along the outward normal. The atoms with lines are numbered, and the rest of the species and the slab's nearest atoms follow.", "cell_ang": [[11.531, 0.0, 0.0], [-5.766, 9.986, 0.0], [0.0, 0.0, 23.0]], "atoms": ["C1 0.00 0.00 0.00", "C2 -1.27 -0.30 0.80", "Si3 -0.17 -0.06 -1.89", "H -1.69 -1.27 0.53", "H -1.06 -0.32 1.87", "H -2.03 0.45 0.62", "H 0.38 1.00 0.26", "H 0.80 -0.70 0.26", "Si 1.72 1.04 -2.74", "Si -0.20 -2.27 -2.70", "Si -2.10 1.03 -2.68", "H -4.11 -0.08 -0.47", "H -2.13 -3.44 -0.46", "H 1.74 3.25 -0.47", "H 1.74 -3.40 -0.46", "H 3.65 -0.05 -0.47", "H -2.11 3.28 -0.45", "Si -2.12 -3.40 -1.96", "Si -4.05 -0.07 -1.96", "Si 1.73 3.25 -1.97"]}, "run_times": ["the ground state of a slab in VASP, in PBEsol and then r²SCAN, with its answer to a field (78 atoms): 392 s on 16 vCPUs (Intel Xeon).", "the ground state of a slab in VASP, in PBEsol and then r²SCAN and then HSE06 (78 atoms): 475 s on 16 vCPUs (AMD EPYC).", "a core hole of a slab in VASP, in PBEsol and then r²SCAN, 3 runs (78 atoms): 164 to 314 s each on 16 vCPUs (AMD EPYC).", "a core hole of a slab in VASP, in PBEsol and then r²SCAN and then HSE06, 3 runs (78 atoms): 192 to 362 s each on 16 vCPUs (AMD EPYC)."]}